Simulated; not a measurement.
{"stack_from_the_bottom_up": "Al-terminated CuAl2(110) | about 12 C atoms per nm² | Al2-terminated CuAl2(110)", "subject": "The electrical resistance and the adhesion of a join that holds foreign atoms, such as an etch, a precursor or the air leaves, as at the floor of a via in a chip's wiring.", "series": ["Conductors on both sides of about 12 C atoms per nm² (what changes is the conductor)", "C between two crystals of Al-terminated CuAl2(110) (what changes is its amount)", "About 12 foreign atoms per nm² between two crystals of Al-terminated CuAl2(110) (what changes is their element)"], "method": {"structure": "Plane-wave PAW r²SCAN in our DFT code, at 0 K, with a smooth cutoff centred on 450 eV and no spin–orbit coupling. The slab has 118 atoms and 61 Å², with vacuum beyond it and a dipole correction. Its crystals share one plane lattice, at which each bulk was relaxed along the normal. Each lead's outer planes keep that bulk's spacing, and the upper ones move as one block. The rest was relaxed with 12 k-points in the plane and 0.2 eV of Gaussian smearing, without spin.", "search": "The learned potentials PET-MAD-XS and PET-MAD proposed forms, in 2,565 relaxations and short anneals. Those varied each crystal's translation and twin, the foreign atoms' places, those of a compound's unlike atoms, and the number of each lead's atoms at its face (by whole formula units), which come from or go to its bulk. The first, independent searches ended 0.00, 0.03, 0.09 and 0.15 J/m² over PET-MAD's lowest, and others went on from their forms, so a lower one may well exist. r²SCAN relaxed 12 forms, and the lowest that kept both leads' crystals whole is given. The faces, their orientation and the repeat were chosen, and the foreign atoms were kept at the join and from forming a gas's molecules, so their loss wasn't tried.", "resistance": "Landauer transmission at zero bias between two semi-infinite perfect crystals, from plane-wave PAW DFT in our DFT code, in r²SCAN, PBEsol and LAK (the meta-GGA of Lebeda, Aschebrock and Kümmel), all on one structure. The junction's potential comes from a slab of 205 atoms, with about 15 Å or more of each crystal, k-points that span 38 Å or more, a Gaussian smearing of 0.1 eV and no search for lower electronic states. Each crystal's potential comes from a bulk run of its own. The plane waves fade out smoothly around 450 eV in r²SCAN, 390 eV in PBEsol and 570 eV in LAK. The conductance per area, G, is averaged over the electrons' energies at 300 K, with the atoms at rest, and is summed over 100 inequivalent k-points in r²SCAN, on a fixed mesh of 14×14. With G₁ and G₂ the perfect crystals' ballistic conductances, the specific resistance is 1/G − (1/G₁ + 1/G₂)/2, a formula that takes the arriving electrons' directions to be randomised. 1 fΩ m² is 10⁻¹⁵ Ω m².", "adhesion": "The work of separation is the least that was found for a cut at the join, with the foreign atoms free to take any place on either face, so a fast crack may need more. The leads' atoms only relax after each such move, though that can rebuild a face. None comes from or goes to the bulk on parting, so the faces keep any vacancies of the join. The potentials relaxed 992 partings, and r²SCAN their best 6. Those came from two independent searches, whose works differed by 0.12 J/m² (5.2%). They tried other places for the foreign atoms only in cuts that ran among them or within about a plane of the nearest, though then from any depth, and only relaxed the other cuts. Each half keeps the stack's plane lattice, and was shaken and relaxed by r²SCAN, with no other search for reconstructions. The energies are single points with 28 k-points and 0.15 eV of smearing, extrapolated to none, each with a search for lower electronic states, which tries other magnetic orders in r²SCAN only. PBEsol and RPBE use r²SCAN's structures, scaled evenly to their own mean volume of the two leads."}, "checks_and_errors": {"resistance": "This method missed its lab check. On sharp joins of 27 pairs of elemental metals, the main method differed from the resistances measured in cold, mostly sputtered multilayers by a factor of 1.8 on average, with 16 too high, and several off by over threefold. A magnet counted by a quarter of the sum of its two spins' resistances. Without the 4 pairs that mix most in those samples the mean factor was 1.6. Where two pairs' measurements differ by over 75%, it ordered them rightly 83% of the time. Through a layer of h-BN it was many orders of magnitude under the one measurement, whose transferred sheet may not have been in clean contact. We found no usable measurement for a conducting liner, a residue or a compound's join. As a second code, SIESTA with TBtrans repeated 88 of our smaller junctions in PBEsol, on the same structures and by the same formula. Of those, 53 had a liner or residue, and 81 were drawn at random. It gave no result on 2 more. It hadn't finished 2 more. Our DFT code's whole resistance differed from SIESTA's by a median 1.9%, and by at most 17%.", "adhesion": "Works of adhesion missed our lab check, on 12 similar pairs, nearly all with Cu. Clean cells at 0 K differed from the measurements, most of which were made hot, by 99% of their size on average (10 too high).", "our_tests_of_these_stacks": "In 12 stacks, longer leads with refined k-points moved the resistance by under 4%, but by 9% through graphene. In eight, denser k-points moved the work by under 1%. The structure is far less sure. Nearly tied forms have differed twofold in resistance. In ten such joins a repeat of 1.6 to 2 times the area, with nearly the same amount, changed the resistance by a median 11% and by up to 33%. It changed the work by a median 11% and by up to 43%, except that the weakest join's doubled. Those changes include any misses of the searches. In 12 drawn at random, a search of twice the effort from another seed ended over 0.01 J/m² lower twice and higher twice, by up to 0.09 J/m² (about 4% of a typical work). ", "limits": "A join with foreign atoms is in the lowest form that was found with the conductors' faces free to rearrange, and not as a process would leave it. Leads of one conductor are aligned or twinned, so their clean join has no ordinary grain boundary and little or no resistance, whereas two conductors' has its own. The repeat is too small for wide islands. Semilocal functionals can make an oxide or a halide conduct too well."}, "layers_in_r²SCAN": {"lower CuAl2": {"crystal": "θ phase", "surface_cells": 3, "principal_strains_in_the_plane_percent": [0.0, 0.0], "strain_along_the_normal_percent": 0.0}, "C": {"atoms": {"C": 7}, "atoms_per_nm2": 11.5, "range_of_their_heights_A": 0.79}, "upper CuAl2": {"crystal": "θ phase", "surface_cells": 3, "principal_strains_in_the_plane_percent": [0.0, 0.0], "strain_along_the_normal_percent": 0.0, "least_angle_between_its_closest_rows_and_those_of_the_crystal_below_deg": 0}, "the_conductor's_atoms_at_the_join_beyond_two_perfect_faces": 9}, "resistance": {"by_method": {"r²SCAN": {"specific_resistance_fOhm_m2": 3.0, "conductance_per_fOhm_m2": 0.2427, "perfect_crystal's_ballistic_conductance_per_fOhm_m2": 0.895, "percent_of_channels_reflected": 72.9, "change_in_the_resistance_on_every_other_k_point_percent": 3.8}, "PBEsol": {"specific_resistance_fOhm_m2": 2.5, "conductance_per_fOhm_m2": 0.2787, "perfect_crystal's_ballistic_conductance_per_fOhm_m2": 0.923, "percent_of_channels_reflected": 69.8, "change_in_the_resistance_on_every_other_k_point_percent": 4.1}, "LAK": {"specific_resistance_fOhm_m2": 3.14, "conductance_per_fOhm_m2": 0.234, "perfect_crystal's_ballistic_conductance_per_fOhm_m2": 0.88, "percent_of_channels_reflected": 73.4, "change_in_the_resistance_on_every_other_k_point_percent": 3.4}}, "range_across_methods_as_percent_of_their_mean": 22.0, "what_it_adds_to_a_via_of_10_by_10_nm_in_r²SCAN_ohm": 30.0}, "adhesion": {"the weakest cut": {"work_of_separation_J_m2": {"r²SCAN": 2.28, "PBEsol": 2.56, "RPBE": 1.71}, "C_atoms_on_each_half": {"lower": 0, "upper": 7}, "outer_layers_of_each_relaxed_half_ending_at_its_face": {"lower": "3 Al / 6 Al / 7 Cu + 5 Al (over 1.2 Å)", "upper": "4 Al / 9 Al + 6 C (over 1.9 Å) / 1 C"}, "work_functions_of_the_parted_faces_in_r²SCAN_eV": {"lower half": 4.55, "upper half": 4.1}}}, "other_low_forms": [{"r²SCAN_energy_over_the_given_form_J_m2": 0.01, "r²SCAN_specific_resistance_fOhm_m2": 2.97, "doubts": ["Some of these results are doubtful; see the notes after them."], "notes_on_the_results": {"doubts": ["In r²SCAN: a crystal's potential in the slab strays from its bulk's by over 0.15 eV somewhere, so the slab may be too short."]}}, {"r²SCAN_energy_over_the_given_form_J_m2": 0.023, "r²SCAN_specific_resistance_fOhm_m2": 2.94, "doubts": ["Some of these results are doubtful; see the notes after them."], "notes_on_the_results": {"doubts": ["In r²SCAN: a crystal's potential in the slab strays from its bulk's by over 0.15 eV somewhere, so the slab may be too short."]}}], "with_copper_for_comparison": {"Cu(111) | about 12 C atoms per nm² | Cu(111)": {"specific_resistance_fOhm_m2": {"r²SCAN": 0.828, "PBEsol": 0.806, "LAK": 0.855}, "work_of_separation_J_m2": {"r²SCAN": 2.26, "PBEsol": 2.6, "RPBE": 1.45}, "notes": ["On parting, 10 Cu of the leads moved by over 1 Å (up to 2.8), and the work includes whatever that rebuilding gains."]}}, "bonds_and_charges_in_r²SCAN": {"C": {"its_atoms": {"C": {"atoms": 7}}, "their_neighbours": {"C-C": {"shortest_A": 3.05}, "C-Al": {"shortest_A": 1.98, "within_2.36_A": {"for_each_atom": 5.7, "mean_A": 2.09}}, "C-Cu": {"shortest_A": 2.12, "within_2.5_A": {"for_each_atom": 0.1, "mean_A": 2.12}}}, "the_leads'_atoms_that_it_touches_beyond_that_range": {"Al": {"atoms": 14}, "Cu": {"atoms": 1}}}, "the leads' deeper relaxed planes": {"lower CuAl2": {"Al": {"atoms": 12}, "Cu": {"atoms": 6}}, "upper CuAl2": {"Al": {"atoms": 15}, "Cu": {"atoms": 7}}}}, "notes": ["From the bottom up, the repeat's layers of atoms around the C are 7 Cu + 4 Al (over 1.1 Å) / 1 Al / 13 Al + 7 C (over 2.5 Å) / 2 Cu / 6 Cu + 3 Al / 3 Al, with 1.1, 2.3, 2.5, 0.9 and 1.2 Å between their mean heights. The plane there that the fewest bonds between the leads' atoms cross has 74% as many as in the lower crystal, counting a bond as fading from 2.63 to 2.94 Å.", "On parting, 13 Al of the leads moved by over 1 Å (up to 2.8), and the work includes whatever that rebuilding gains.", "In r²SCAN, PBEsol and LAK: a crystal's potential in the slab strays from its bulk's by over 0.15 eV somewhere, so the slab may be too short."], "structure": {"about": "The relaxed slab. Its first 21 atoms and its next 27 are perfect crystal, which the lower and the upper lead continue.", "cell_A": [[8.357, 0.0, 0.0], [-4.0471, 7.3117, 0.0], [0.0, 0.0, 40.0]], "atoms_A": [["Al", 5.603, 0.054, 10.744], ["Al", -2.666, 4.929, 10.744], ["Al", 1.469, 2.492, 10.744], ["Al", 2.85, 0.109, 9.392], ["Al", 2.937, 4.983, 9.392], ["Al", -1.285, 2.546, 9.392], ["Al", 4.222, 2.437, 9.392], ["Al", 0.0, 0.0, 9.392], ["Al", 0.088, 4.874, 9.392], ["Al", 1.469, 2.492, 8.041], ["Al", 5.603, 0.054, 8.041], ["Al", -2.666, 4.929, 8.041], ["Cu", 1.425, 0.054, 7.27], ["Cu", 1.512, 4.929, 7.27], ["Cu", 5.647, 2.492, 7.27], ["Cu", -0.555, 6.147, 7.27], ["Cu", 3.58, 3.71, 7.27], ["Cu", -0.642, 1.273, 7.27], ["Al", 3.536, 1.273, 6.5], ["Al", 3.624, 6.147, 6.5], ["Al", -0.599, 3.71, 6.5], ["Cu", -0.431, 3.935, 26.889], ["Cu", 3.792, 6.372, 26.889], ["Cu", 3.704, 1.498, 26.889], ["Cu", 1.637, 2.717, 26.889], ["Cu", -2.498, 5.154, 26.889], ["Cu", 5.771, 0.279, 26.889], ["Al", 1.593, 0.279, 27.66], ["Al", 5.815, 2.717, 27.66], ["Al", 1.68, 5.154, 27.66], ["Al", 7.196, 0.334, 29.011], ["Al", 3.061, 2.771, 29.011], ["Al", -1.073, 5.208, 29.011], ["Al", 0.212, 2.662, 29.011], ["Al", 4.434, 5.099, 29.011], ["Al", 4.346, 0.225, 29.011], ["Al", 5.815, 2.717, 30.363], ["Al", 1.68, 5.154, 30.363], ["Al", 1.593, 0.279, 30.363], ["Cu", -2.498, 5.154, 31.133], ["Cu", 5.771, 0.279, 31.133], ["Cu", 1.637, 2.717, 31.133], ["Cu", -0.431, 3.935, 31.133], ["Cu", 3.792, 6.372, 31.133], ["Cu", 3.704, 1.498, 31.133], ["Al", -0.475, 1.498, 31.903], ["Al", 3.748, 3.935, 31.903], ["Al", -0.387, 6.372, 31.903], ["Al", 1.576, 3.746, 19.817], ["Al", 5.658, 2.459, 15.734], ["Al", 1.299, 2.429, 16.665], ["Cu", 1.51, 4.853, 15.862], ["Cu", 5.596, 0.033, 15.753], ["Cu", 1.341, 0.075, 15.683], ["Cu", 3.545, 3.622, 15.956], ["Cu", -0.651, 1.33, 15.432], ["Cu", -0.588, 6.167, 15.955], ["Al", 3.585, 6.077, 14.986], ["Al", -0.507, 3.787, 14.9], ["Al", 3.384, 1.251, 15.05], ["Al", 0.819, 6.076, 13.665], ["Al", 4.962, 3.797, 13.538], ["Al", 0.828, 1.371, 13.516], ["Al", 6.251, 1.125, 13.458], ["Al", -1.942, 6.141, 13.625], ["Al", 2.196, 3.68, 13.638], ["Al", 3.519, 1.294, 12.279], ["Al", 3.623, 6.123, 12.251], ["Al", -0.583, 3.715, 12.229], ["Cu", -0.546, 6.163, 11.521], ["Cu", 3.566, 3.706, 11.482], ["Cu", -0.633, 1.261, 11.458], ["Cu", 1.509, 4.938, 11.488], ["Cu", 5.649, 2.497, 11.495], ["Cu", 1.431, 0.037, 11.481], ["Al", -1.288, 2.793, 19.714], ["Al", 7.308, 0.952, 17.712], ["Al", 3.88, 1.765, 19.967], ["Al", 2.399, 7.182, 20.078], ["Al", 0.904, 0.949, 19.564], ["Al", 4.77, 5.24, 20.02], ["Al", 1.574, 0.316, 22.158], ["Al", 5.798, 2.699, 22.272], ["Al", 1.633, 5.191, 22.195], ["Cu", 1.585, 2.75, 22.575], ["Cu", -2.555, 5.182, 22.457], ["Cu", 5.779, 0.276, 22.618], ["Cu", 3.689, 1.529, 22.626], ["Cu", -0.468, 3.982, 22.424], ["Cu", 3.753, 6.344, 22.526], ["Al", -0.436, 6.4, 23.36], ["Al", -0.469, 1.522, 23.825], ["Al", 3.707, 3.966, 23.769], ["Al", -3.164, 6.405, 24.746], ["Al", 5.114, 1.556, 24.776], ["Al", 0.95, 3.99, 24.762], ["Al", 2.277, 1.468, 24.767], ["Al", -1.841, 3.966, 24.715], ["Al", 2.367, 6.341, 24.782], ["Al", -0.47, 1.496, 26.356], ["Al", 3.746, 3.94, 26.319], ["Al", -0.389, 6.36, 26.057], ["Al", 5.036, 3.312, 18.124], ["C", 1.093, 5.638, 19.206], ["Al", -2.344, 6.348, 17.923], ["C", 2.756, 0.249, 19.3], ["C", 5.658, 1.451, 18.889], ["C", 3.501, 3.695, 19.322], ["C", 0.396, 2.607, 18.536], ["Cu", -2.688, 4.902, 15.756], ["Cu", -0.487, 1.476, 21.522], ["Al", 0.402, 7.26, 18.095], ["C", -1.922, 4.594, 18.989], ["Al", -0.163, 4.492, 17.868], ["C", 4.052, 6.711, 18.791], ["Al", -0.748, 5.821, 20.253], ["Cu", 3.6, 3.783, 21.439], ["Al", 2.829, 5.241, 18.041]]}, "run_times": ["r²SCAN relaxation of a bulk crystal, in our DFT code (6 atoms): 13 s on 16 vCPUs (AMD EPYC).", "r²SCAN relaxation of the bulk crystals on their common plane lattice, in our DFT code (6 atoms): 15 s on 16 vCPUs (AMD EPYC).", "search for the stack's forms with the learned potentials PET-MAD-XS and PET-MAD, 7 runs (118 to 121 atoms): 1,291 to 4,910 s each on 16 vCPUs (AMD EPYC, Intel Xeon).", "r²SCAN relaxation of the stack, in our DFT code, 12 runs (115 to 121 atoms): 98 to 407 s each on 16 vCPUs (AMD EPYC, Intel Xeon).", "r²SCAN single point of a strained bulk crystal, in our DFT code (6 atoms): 23 s on 16 vCPUs (AMD EPYC).", "r²SCAN single point, in our DFT code, 3 runs (118 atoms): 661 to 862 s each on 32 vCPUs (Intel Xeon).", "search for the weakest cut with the learned potentials PET-MAD-XS and PET-MAD, 2 runs (118 atoms): 429 to 619 s each on 16 vCPUs (AMD EPYC).", "r²SCAN relaxation of one of the parted halves, in our DFT code, 12 runs (48 to 70 atoms): 37 to 153 s each on 16 vCPUs (AMD EPYC, Intel Xeon).", "r²SCAN single point, in our DFT code, 2 runs (48 to 70 atoms): 588 to 1,071 s each on 16 vCPUs (Intel Xeon).", "PBEsol relaxation of a bulk crystal, in our DFT code (6 atoms): 15 s on 16 vCPUs (AMD EPYC).", "PBEsol single point, in our DFT code, 2 runs (48 to 70 atoms): 127 to 350 s each on 16 vCPUs (AMD EPYC, Intel Xeon).", "RPBE relaxation of a bulk crystal, in our DFT code (6 atoms): 29 s on 16 vCPUs (AMD EPYC).", "RPBE single point, in our DFT code, 2 runs (48 to 70 atoms): 139 to 348 s each on 16 vCPUs (AMD EPYC, Intel Xeon).", "PBEsol single point, in our DFT code (118 atoms): 19 s on one H100.", "RPBE single point, in our DFT code (118 atoms): 29 s on one H100.", "r²SCAN transmission in our DFT code, 3 runs (205 atoms): 59 to 63 s each on one H100.", "PBEsol transmission in our DFT code (205 atoms): 52 s on one H100.", "LAK transmission in our DFT code (205 atoms): 82 s on one H100."]}